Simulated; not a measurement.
{"formula": "C13H10BrNO", "space_group": "P2_1", "property": "band gap", "method": {"name": "HSE06, without phonons or spin–orbit coupling, but for the values that name the coupling", "program": "dft", "known_error": ""}, "notes": ["Coordinates of k are in the reciprocal axes of the conventional cell."], "values": {"band_gap_eV": 3.06, "gap_type": "indirect", "valence_top_at": "Γ", "conduction_bottom_at": "zone-boundary point k = (0.5, 0, 0)", "least_direct_gap_eV": 3.23, "least_direct_gap_at": "zone-boundary point k = (0, 0, 0.5)", "band_gap_with_spin_orbit_eV": 3.06}, "structure": {"cell": {"a": 3.829, "b": 10.492, "c": 13.041, "beta": 96.42}, "sites": [["C", "2a", 0.0241, 0, 0.1982], ["C", "2a", 0.0331, 0.5921, 0.7279], ["C", "2a", 0.1002, 0.0732, 0.374], ["C", "2a", 0.1311, 0.4388, 0.9743], ["C", "2a", 0.2207, 0.8912, 0.229], ["C", "2a", 0.2926, 0.9656, 0.4059], ["C", "2a", 0.2974, 0.462, 0.0767], ["C", "2a", 0.2888, 0.3675, 0.1525], ["C", "2a", 0.35, 0.8748, 0.3316], ["C", "2a", 0.3641, 0.0964, 0.7968], ["C", "2a", 0.3797, 0.0016, 0.7236], ["C", "2a", 0.4435, 0.3871, 0.252], ["C", "2a", 0.4715, 0.5786, 0.1033], ["H", "2a", 0.0115, 0.345, 0.9607], ["H", "2a", 0.1883, 0.6755, 0.7513], ["H", "2a", 0.1549, 0.2786, 0.1308], ["H", "2a", 0.2776, 0.82, 0.1731], ["H", "2a", 0.2213, 0.1842, 0.7783], ["H", "2a", 0.2477, 0.0167, 0.6466], ["H", "2a", 0.4003, 0.9529, 0.4856], ["H", "2a", 0.4293, 0.315, 0.3108], ["H", "2a", 0.3535, 0.638, 0.9671], ["H", "2a", 0.5021, 0.7905, 0.3549], ["O", "2a", 0.4825, 0.672, 0.0336], ["N", "2a", 0.1295, 0.5242, 0.9025], ["Br", "2a", 0.0037, 0.198, 0.4732]], "relaxed_in": "r²SCAN+rVV10", "starting_structure": "a measured one from the Crystallography Open Database"}, "ground_state": {"method": "r²SCAN+rVV10", "program": "dft", "energy_above_hull_meV_per_atom": 253, "band_gap_eV": 2.37, "magnetic_order": "none"}, "notes_on_the_results": {"notes": ["Spin–orbit coupling doesn't change the gap in r²SCAN on this structure, and so is taken not to change HSE06's."]}, "run_times": {"this_property": ["HSE06 single point with band energies (52 atoms, 24 k-points, bands at 4 k-points): 37 s on 32 vCPUs (Intel Xeon).", "r²SCAN single point, 2 runs (52 atoms): 9 s (24 k-points) and 41 s (90 k-points) on 16 vCPUs (Intel Xeon).", "r²SCAN single point with band energies, 2 runs (52 atoms, 24 k-points): 28 s (bands at 25 k-points) and 37 s (bands at 63 k-points) on 16 vCPUs (Intel Xeon).", "r²SCAN+SOC single point with band energies (52 atoms, 24 k-points, with a search for the band edges over many further k-points): 3.5 min on 16 vCPUs (Intel Xeon).", "Together these used 1.8 vCPU-hours.", "Of these, the runs added for a study of the band edges with spin–orbit coupling (methods run: r²SCAN, r²SCAN+SOC) used 86 vCPU-minutes.", "A calculation may also rest on runs that weren't added for it."]}}